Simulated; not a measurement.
{"formula": "Cs2CuI2Cl4", "space_group": "I4/mmm", "property": "refractive index and optical absorption", "method": {"name": "r²SCAN+rVV10 by independent particles, moved to HSE06's gap, without excitons, local fields, phonons or spin–orbit coupling", "program": "dft", "known_error": "We have no test on magnets, and in our tests on 54 other crystals with direct gaps over 1.2 eV, it missed the refractive index measured below the gap by 3% on average."}, "notes": ["The onsets share the error of HSE06's gap. In our tests on 44 magnetic insulators of 3d metals, HSE06 missed the measured gap, mostly an edge of absorption, by 0.7 eV on average, and was usually too wide.", "Coordinates of k are in the reciprocal axes of the conventional cell.", "The remaining notes are on the crystal's structure and ground state.", "Without a U, the gap in r²SCAN+rVV10 of a compound with moments on an open d shell can be several times too narrow.", "r²SCAN+rVV10 can choose the wrong magnetic order, or give one to a crystal that really has none."], "caution": "Some of these results are doubtful; see the notes after them.", "values": {"refractive_index_at_long_wavelengths": 2.06, "electronic_permittivity": 4.26, "refractive_index_at_589_nm": 2.29, "refractive_index_at_589_nm_by_polarisation": {"across c": 2.12, "along c": 2.6}, "birefringence_at_long_wavelengths": 0.38, "birefringence_at_589_nm": 0.48, "abbe_number": null, "onset_of_direct_absorption_at_1_per_μm_eV": 2.23, "onset_above_band_gap_eV": 0.45, "onset_of_direct_absorption_at_10_per_μm_eV": 2.91, "direct_absorption_at_589_nm_per_μm": 0.22, "efficiency_of_an_ideal_solar_cell_0.5_μm_thick_by_direct_absorption_percent": 14.1}, "structure": {"cell": {"a": 8.06, "c": 8.883}, "sites": [["Cs", "4d", 0, 0.5, 0.25], ["Cu", "2a", 0, 0, 0], ["I", "4e", 0, 0, 0.3463], ["Cl", "8h", 0.1986, 0.1986, 0]], "relaxed_in": "r²SCAN+rVV10", "starting_structure": "a calculated one from the Alexandria database"}, "ground_state": {"method": "r²SCAN+rVV10", "program": "dft", "energy_above_hull_meV_per_atom": 37, "magnetic_order": "ferromagnetic", "kind_of_order_is_decided_in_this_method": false}, "notes_on_the_results": {"notes": ["Every transition is moved up by 0.92 eV, which makes the least direct gap 1.96 eV, as in HSE06. The band gap in HSE06 is 1.78 eV, and without a phonon or the flip of a spin nothing is absorbed between the two.", "The transition across r²SCAN+rVV10's least direct gap, at a point near k = (0.58, 0, 0), is forbidden or nearly so: its Kane energy 2|p|²/m is under 0.01 eV. The first transition at that point whose mean Kane energy is 1 eV or more lies 1.33 eV higher.", "Some polarisation reaches 1 per μm at 2.22 eV, and at 2.36 eV all of them do, a spread of 0.14 eV. By axis, it is first reached at 2.22 eV across c and 2.36 eV along c.", "Up to 9 eV, the mean ε₂, smoothed by 0.1 eV, has 5 peaks, of which the lowest in energy and the most prominent are 5.5 at 3.4 eV, 5.4 at 3.9 eV, 1.4 at 5.1 eV and 4.6 at 8.7 eV.", "Light of 589 nm lies above the direct gap, so the index there is the real part of a complex one, which we haven't tested and which can change fast with the wavelength. The mean index rises by 0.1992 from 656 to 486 nm, for an Abbe number of 6.5, which doesn't count, since the crystal absorbs at or near those wavelengths.", "Sunlight (AM1.5G) offers 20.3 mA/cm² above the band gap of 1.78 eV, of which a film 500 nm thick on a mirror, with no reflection at its front, absorbs 10.5 by direct transitions. With only the radiative loss of a perfect absorber with that gap, a film's efficiency would be 14.1%.", "In a magnet one shift for all transitions is crude, and those within an ion's own shell, which colour many such crystals, are missing. Local fields, which are strong in a molecule or a molecular ion, would lower the index most along its bonds, and can halve the birefringence. If p, d or f levels of I form a band edge, spin–orbit coupling mixes them, which can brighten a weak or forbidden transition, though not one that parity forbids, and can shrink the spread between polarisations.", "The remaining notes are on the crystal's structure and ground state.", "The magnetic order is undecided, since the lowest states are too close to rank with confidence. The spins lie 7.2 Å or more apart and hardly couple, so they would be paramagnetic at all but the lowest temperatures."]}, "run_times": {"this_property": ["HSE06 single point with band energies (9 atoms, 3×3×3 k-mesh, bands at 7 k-points, spin-polarised): 39 s on 16 vCPUs (Intel Xeon).", "r²SCAN+rVV10 single point with independent-particle optics (9 atoms, 192 k-points, 48-point k-mesh for the optics, 101 bands, k·p interpolation between the k-points, spin-polarised): 74 s on 4 vCPUs (Intel Xeon).", "r²SCAN+rVV10 single point with independent-particle optics (9 atoms, 192 k-points, 1 k-point for the optics, 16 empty bands, spin-polarised): 16 s on 16 vCPUs (AMD EPYC).", "Together these used 20 vCPU-minutes."]}}